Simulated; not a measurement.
{"formula": "MgNi2O4", "space_group": "I4_1/amd", "property": "magnetic ground state among collinear orders", "method": {"name": "r²SCAN", "program": "dft", "known_error": "On oxides and halides that come out as metals without a U in our tests, it told rightly whether a magnet has a net moment or is an antiferromagnet in 25 of 44, and gave moments to 32 of 38 that have no magnetic order. Its competing phases and elements may have used any of our builds. Put on one zero, their energies agreed within 0.13 meV per atom in nine of ten, but about one magnetic run in fifty ended in another state."}, "notes": ["The moments are spins alone, and a site's is that within a sphere whose radius is about 0.4 of its atom's shortest bond.", "The polarisation is averaged over about 0.1 eV.", "Without a U, r²SCAN can turn an insulating oxide or halide with moments into a metal.", "r²SCAN can give a metal moments that are too large, or that the real one lacks, and can choose the wrong order."], "caution": "Some of these results are doubtful; see the notes after them.", "structure": {"origin_choice": 2, "cell": {"a": 5.603, "c": 8.824}, "sites": [["Mg", "4a", 0, 0.75, 0.125], ["Ni", "8d", 0, 0, 0.5], ["O", "16h", 0, 0.0253, 0.2621]], "relaxed_in": "r²SCAN", "starting_structure": "a calculated one from the Materials Project"}, "values": {"magnetic_order": "ferromagnetic", "kind_of_order_is_decided_in_this_method": true, "net_moment_μB_per_formula_unit": 2.0, "magnetisation_T": 0.34, "site_moments_μB": {"Ni": 0.85, "O": 0.05}, "spin_polarisation_at_fermi_level_percent": 100, "whole_band_gap_of_the_insulating_spin_eV": 1.86, "list_of_orders": [{"order": "parallel spins", "energy_meV_per_magnetic_atom": 0}, {"order": "spins opposed in half of the Ni–Ni pairs at 2.80 Å, 1/4 at 2.96 Å and all at 5.60 Å", "energy_meV_per_magnetic_atom": 4.8}, {"order": "spins opposed in half of the Ni–Ni pairs at 2.80 Å, half at 2.96 Å and none at 5.60 Å", "energy_meV_per_magnetic_atom": 7.4}, {"order": "spins opposed in none of the Ni–Ni pairs at 2.80 Å, half at 2.96 Å and none at 5.60 Å", "energy_meV_per_magnetic_atom": 7.6}, {"order": "spins opposed in all of the Ni–Ni pairs at 2.80 Å, half at 2.96 Å and none at 5.60 Å", "energy_meV_per_magnetic_atom": 9.0}]}, "ground_state": {"method": "r²SCAN", "program": "dft", "energy_above_hull_meV_per_atom": 29}, "notes_on_the_results": {"notes": ["By their coarse meshes of k-points, the list's energies can be several meV off.", "The crystal lies 29 meV per atom above another structure of this formula, one from our own calculations in space group Imma.", "This is the lowest state found from ten collinear starts. The list's distances and energies, per Ni, are from rougher runs with fewer k-points, on the structure relaxed from parallel spins. With the two compared states relaxed and with the full k-points, the best other state lies 4.6 meV per Ni higher. The gap depends on the magnetic order: on the k-points of the final runs in r²SCAN, an order with opposed spins at +4.6 meV per Ni has a gap of about 0.6 eV, where the given order has none. The list leaves out further states, from +8.1 up.", "It is a half-metal, with its gap in the minority spin."]}}